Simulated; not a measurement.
{"formula": "AgNiTc2O8", "space_group": "C2/m", "property": "plasma frequency and Fermi velocity", "method": {"name": "r²SCAN+U (U = 2.4 eV on Ni)", "program": "The DFT code and BoltzTraP2 26.3.1", "known_error": "In our tests on 28 metals, its plasma frequencies missed the measured ones by 13% in the median and were mostly too high, most of all in the magnets Fe and FeSn, at 1.7 and 2.6 times the measured."}, "notes": ["BoltzTraP2 interpolated the bands from 2507 irreducible k-points. The sums over the Fermi surface are at 300 K, without spin–orbit coupling. The plasma frequency is Drude's, unscreened. All electrons are taken to have one mean free path λ, which isn't calculated. Correlations that make electrons heavier are left out.", "These figures depend on the U, and this method can leave a real Mott insulator metallic.", "These are the figures of the magnetic order that is given, and can change much with that order.", "The remaining notes are on the crystal's structure and ground state.", "r²SCAN+U can choose the wrong magnetic order, or give one to a crystal that really has none.", "With a U, an order of the d orbitals can distort a crystal far more than it really does."], "caution": "The crystal's structure or ground state is in some doubt; see the notes after the results.", "values": {"plasma_frequency_eV": 0.75, "rms_fermi_velocity_1e5_m_per_s": 0.96, "resistivity_times_mean_free_path_1e-16_ohm_m2": 90.9, "lowest_plasma_frequency_eV": 0.58, "highest_plasma_frequency_eV": 0.87, "resistivity_times_mean_free_path_along_best_axis_1e-16_ohm_m2": 70.5, "resistivity_times_mean_free_path_along_worst_axis_1e-16_ohm_m2": 125, "spin_polarisation_of_current_percent": -100}, "structure": {"cell": {"a": 8.769, "b": 5.743, "c": 6.892, "beta": 90.78}, "sites": [["Ag", "2a", 0, 0, 0], ["Ni", "2c", 0, 0, 0.5], ["Tc", "4i", 0.3568, 0, 0.2704], ["O", "4i", 0.2254, 0, 0.4562], ["O", "4i", 0.259, 0, 0.0528], ["O", "8j", 0.0286, 0.2489, 0.7125]], "relaxed_in": "r²SCAN+U (U = 2.4 eV on Ni)", "starting_structure": "a calculated one from the Alexandria database"}, "ground_state": {"method": "r²SCAN+U", "program": "dft", "energy_above_hull_meV_per_atom": 58, "magnetic_order": "ferromagnetic"}, "notes_on_the_results": {"notes": ["The plasma frequency is 0.87 eV along b, 0.76 at 23° from c and 0.58 at 15° from [101], with a root mean square of 0.75.", "The resistivity times λ is 70.5 × 10⁻¹⁶ Ω m² along b, 92.4 at 21° from c and 125 at 17° from [101], with a harmonic mean of 90.9.", "The mean plasma frequency is 0.00 eV for the majority spin and 0.75 eV for the minority spin, which add in squares. In these sums the two spins have 0.00 and 0.34 states per eV and atom. With one relaxation time, the current's spin polarisation is 100%, in favour of the minority spin.", "The remaining notes are on the crystal's structure and ground state.", "The crystal's relaxation moved far from the starting structure.", "The crystal's relaxation began in space group P-3m1 with 12 atoms in the primitive cell, and didn't keep that symmetry.", "The crystal comes out as a metal with its U, which suits insulators: a U favours moments, and an order of charges or orbitals that would open a gap can be missed."]}, "run_times": {"this_property": ["r²SCAN+U single point with band energies, 11 runs (12 atoms, 480 k-points, spin-polarised): from 24 s (bands at 134 k-points) to 63 s (bands at 320 k-points) on 16 vCPUs, summing to 6.7 min.", "BoltzTraP2, band interpolation and Boltzmann transport, 4 runs (12 atoms, 7 bands): from 4 s (134 irreducible k-points) to 36 s (2,507 irreducible k-points) on 4 vCPUs (AMD EPYC), summing to 50 s.", "Together these used 1.8 vCPU-hours."]}}